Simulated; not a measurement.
{"property": "core-level binding energies and their shifts (XPS)", "surface": "β-Si₃N₄(0001) with 6.0 NH₂ and 6.0 NH per nm²", "species": "InMe3 (trimethylindium), adsorbed whole. Its In is bonded to 1 N of the surface.", "structure_from": "r²SCAN+rVV10 in our DFT code relaxed it, after a search with a learned potential. It's the lowest structure found in which the adsorbate stays whole, and its reactions, which may lead lower, weren't searched for. In that functional it lies at -1.08 eV from the clean slab and the free adsorbate.", "series": ["Core levels after adsorption of the compounds MMe3 on β-Si₃N₄(0001) with 6.0 NH₂ and 6.0 NH per nm², changing the central atom M", "Core levels after adsorption of InMe3 on NHx-ended nitrides, changing the nitride", "Core levels after adsorption of InMe3 on NHx-ended silicon nitride, changing its form and face", "Core levels after adsorption of InMe3 on the metals, nitrides and oxides that meet in selective deposition, changing the surface", "Core levels after adsorption of InMe3 on β-Si₃N₄(0001), changing how the surface is ended"], "slab": "The slab was cut from the bulk crystal, with five atomic planes. Its lowest layers are held at the bulk's places, and their cut bonds are capped with H. Its top was annealed with the learned potential PET-MAD-S 1.6, and r²SCAN+rVV10 then chose among several forms. Here its cell has 45 Si, 69 N, 54 H, In and 3 C in all, on 1.50 nm², which makes 0.67 of the added species per nm². The crystal's own narrow channels run straight through the slab, to its held back.", "definition": "A binding energy is the energy that takes one electron out of that atom's core shell, with the other electrons relaxed and the nuclei held, as in the main line of an X-ray photoelectron spectrum (XPS). It counts from the clean face's vacuum level, with the substrate's own lines held where they are on the clean face, as spectra are aligned in practice. A measured spectrum counts from the sample's Fermi level, and so lies several eV lower, so it's the distances between the lines here, the substrate's included, that compare with one. A shift is this line less the other, so that a positive one is a higher binding energy. Its initial-state part is the change in the depth of the shell's Kohn–Sham level without a hole, and its final-state part is the rest, which is negative where the hole is better screened. Satellites, multiplets and vibrations are left out.", "method": "Plane-wave PAW DFT in VASP 6.6.1, in r²SCAN, HSE06 and PBEsol, all on that one structure, with a cutoff of 450 eV, real-space projectors, Gaussian smearing of 0.05 eV, the Γ point, and the Coulomb kernel cut off across the vacuum. The PAW files are Si_GW, N_GW, H, In_d and C. Each energy is the difference of two self-consistent total energies, with and without the hole (ΔSCF). The hole is spherical and has no spin, and the rest of the core is frozen. The runs have no spin. The electron leaves the slab. Our own classical correction turns the thin slab, with a hole in every cell, into a thick solid with one hole. It treats the hole as a charge in a layered dielectric (after Komsa and Pasquarello, Phys. Rev. Lett. 110, 095505, 2013), whose permittivity is the slab's own answer to a field in r²SCAN. With a hole the bands' fillings are held, with few or no empty bands, so VASP's warnings of too few bands and of their order are expected. The energy is minimised until a step gains under 3 meV, or for at most 16 steps (twice, if those still gain over 30), in PBEsol from the ground state's orbitals, and then in each other functional from the last one's. That aims at the state which grows out of the ground state, though where the hole pulls an empty level down, electrons can drift into it. Charges are Bader's, from critic2, and count the hole's own. They're only a rough guide to a shift, since a hole makes its atom's basin swell, and the border between two atoms of one element moves easily. So a species' gain of Bader electrons overstates what the hole draws from the slab, most of all where its atom is bonded to the surface. A bond here is a distance within about 0.4 Å of the sum of two covalent radii.", "scale": "The calculation gives only differences, so each functional is made to match one measured line of each element, which no shift depends on: In 3d5/2 at 443.9 eV from the Fermi level in indium (as given by the X-Ray Data Booklet), with HSE06 made to match r²SCAN on InMe3 gas instead; C 1s at 290.84 eV in CH4 gas (as given by Wang and Chong, 2025); N 1s at 405.52 eV in NH3 gas (as given by Jana and Herbert, 2023); Si 2p3/2 at 107.1 eV in SiH4 gas (our estimate from the 107.3 eV that Ozaki et al., 2016 give for Si 2p, which we take for the doublet's centre). ", "known_errors": "Our lab check was on OH, water and small molecules on oxides, half of them on TiO₂. r²SCAN missed 14 measured shifts between two lines of one element in one sample by 0.30 eV on average, or 11% of their mean size (HSE06 by 0.31 eV and PBEsol by 0.29 eV), and by 1.1 at most, and had the right sign in 14 of the 14 of 0.2 eV or more. It missed 4 distances between lines of unlike elements by 0.34 eV on average, or 0.16% (HSE06 by 0.26 eV and PBEsol by 0.53 eV), and by 0.5 at most. That met our own marks. It had no case like this one, with such a species on this sort of substrate, so these values' errors may be larger. The scale of In is set in a metallic crystal, and carries over to other materials less well. On such scales r²SCAN's binding energies of gases were off from measurements by -0.1 to +0.1 eV for Sn, -1.2 to -0.3 eV for Ti, -1.1 to -0.3 eV for Cr, +0.3 to +0.4 eV for Fe and +0.2 to +0.9 eV for Co (at most 0.3%), and no other element was tested. A distance between such a line and another element's has that error too, and shifts between like compounds should be surer. On the molecules by which we chose the PAW files, r²SCAN's shifts differed on average from those of all-electron PySCF, whose whole core relaxes, by 0.04 eV for In (2%; 3 molecules; 0.08 eV in the final-state part alone), 0.05 eV for C (1%; 10 molecules; 0.03 eV in the final-state part alone), 0.04 eV for N (1%; 8 molecules; 0.02 eV in the final-state part alone) and 0.18 eV for Si (7%; 6 molecules; 0.11 eV in the final-state part alone). In tests on a few insulators and semiconductors, a line moved by 0.03 eV on average and 0.16 at most with the holes twice as far apart, at the same coverage (21 holes, in PBEsol); by 0.03 eV on average and 0.10 at most with a thicker slab (9 holes, in PBEsol); by 0.01 eV on average and 0.08 at most with a finer k-mesh (15 holes, in PBEsol); by 0.03 eV on average and 0.13 at most with a cutoff of 600 eV and exact projectors (9 holes, in r²SCAN). Between our thin slabs of one compound, the distance of the substrate's own lines from each other varies by up to about 0.4 eV (0.7 in SrTiO₃). No shift of a surface species from a free molecule was checked against measurements, and such a one also has the error of the face's vacuum level. The lines are for this coverage, and include the field of the species in the other cells. In three PBEsol tests outside metals, a quarter of the coverage moved a line by 0.14 to 0.37 eV, or 14 to 27% of the species' change to the vacuum level. A line also depends on its structure: bonds 0.02 Å shorter moved one molecule's Hf 4f by 0.22 eV.", "substrate": {"about": "Its own lines are of a hole on one atom near the clean slab's middle, which is only 4 Å under its outermost atoms, moved by their initial-state shifts to the mean of that element's atoms there.", "binding_energy_eV": {"Si 2p3/2": {"r²SCAN": 104.67, "HSE06": 104.68, "PBEsol": 104.55}, "N 1s": {"r²SCAN": 400.42, "HSE06": 400.44, "PBEsol": 400.55}}, "standard_deviation_of_those_atoms'_levels_in_r²SCAN_eV": {"Si": 0.05, "N": 0.1}, "electronic_permittivity_in_the_slab's_middle_in_r²SCAN": 4.1, "change_of_the_vacuum_level_from_the_clean_face's_in_r²SCAN_eV": 0.84}, "lines": [{"line": "In 3d5/2", "atom": "In1", "which_is": "In in InMe3, bonded to 3 C, and to N of the surface", "atoms_like_it_with_itself": 1, "bond_lengths_ang": {"C": [2.19, 2.19, 2.2], "surface N": [2.37]}, "height_over_the_clean_face's_outermost_heavy_atom_ang": 2.3, "binding_energy_eV": {"r²SCAN": 447.66, "HSE06": 447.65, "PBEsol": 447.64}, "shifts": [{"from": "free InMe3's In bonded to 3 C", "eV": {"r²SCAN": -2.84, "HSE06": -2.85, "PBEsol": -2.86}, "initial-state_part_in_r²SCAN_eV": -1.72, "final-state_part_in_r²SCAN_eV": -1.12}], "in_r²SCAN": {"bader_charge_without_and_with_the_hole_e": [1.26, 1.61], "species'_gain_of_bader_electrons_with_the_hole": 0.14, "correction_for_the_hole's_images_already_included_eV": 2.44}}, {"line": "C 1s", "atom": "C2", "which_is": "C in InMe3, bonded to 3 H and In", "atoms_like_it_with_itself": 3, "bond_lengths_ang": {"H": [1.09, 1.09, 1.09], "In": [2.19]}, "height_over_the_clean_face's_outermost_heavy_atom_ang": 2.5, "binding_energy_eV": {"r²SCAN": 287.17, "HSE06": 287.2, "PBEsol": 287.27}, "shifts": [{"from": "free InMe3's C bonded to 3 H and In", "eV": {"r²SCAN": -2.18, "HSE06": -2.19, "PBEsol": -2.2}, "initial-state_part_in_r²SCAN_eV": -1.22, "final-state_part_in_r²SCAN_eV": -0.96}], "in_r²SCAN": {"bader_charge_without_and_with_the_hole_e": [-0.37, -1.19], "species'_gain_of_bader_electrons_with_the_hole": 0.09, "range_of_the_like_atoms'_initial-state_shifts_from_this_one_eV": [-0.03, 0.08], "correction_for_the_hole's_images_already_included_eV": 2.47}}, {"line": "N 1s", "atom": "N3", "which_is": "surface N bonded to 2 H and Si, and to In of the species", "atoms_like_it_with_itself": 1, "bond_lengths_ang": {"H": [1.02, 1.02], "Si": [1.76], "species In": [2.37]}, "hydrogen_bonds": ["donated to N, 2.05 Å from the H"], "height_over_the_clean_face's_outermost_heavy_atom_ang": 0.0, "binding_energy_eV": {"r²SCAN": 402.39, "HSE06": 402.42, "PBEsol": 402.37}, "shifts": [{"from": "the substrate's own line", "eV": {"r²SCAN": 1.97, "HSE06": 1.98, "PBEsol": 1.82}, "initial-state_part_in_r²SCAN_eV": 1.38, "final-state_part_in_r²SCAN_eV": 0.59}], "in_r²SCAN": {"bader_charge_without_and_with_the_hole_e": [-1.61, -1.44], "correction_for_the_hole's_images_already_included_eV": 2.16}}], "agreement_of_the_functionals": {"shifts_whose_sign_they_agree_on": 3, "shifts_whose_sign_they_disagree_on": 0, "their_mean_span": "0.07 eV, or 3% of the shifts' mean size"}, "clean_face's_top_atoms'_binding_energies_in_r²SCAN_eV": ["N bonded to 2 H and Si, 0.0 Å deep: 402.16", "N bonded to H and 2 Si, 1.5 Å deep: 400.95", "N bonded to 3 Si, 1.2 Å deep: 400.59", "N bonded to 3 Si, 2.9 Å deep: 400.64"], "structure": {"about": "In Å, with z along the outward normal. The atoms with lines are numbered, and the rest of the species and the slab's nearest atoms follow.", "cell_ang": [[13.158, 0.0, 0.0], [-6.579, 11.395, 0.0], [0.0, 0.0, 23.0]], "atoms": ["In1 0.00 0.00 0.00", "C2 -1.97 0.94 0.18", "N3 0.57 -0.40 -2.26", "C 1.72 1.28 0.47", "H 1.49 2.34 0.31", "H 2.59 1.02 -0.13", "H 2.00 1.17 1.52", "C 0.17 -2.13 0.50", "H 0.94 -2.60 -0.13", "H -0.77 -2.65 0.34", "H 0.46 -2.27 1.54", "H -2.34 1.40 -0.74", "H -2.71 0.21 0.52", "H -1.91 1.72 0.94", "H 0.30 -1.37 -2.42", "H 1.58 -0.44 -2.13", "Si 0.18 0.51 -3.72", "H 2.57 2.88 -1.42", "H -2.66 -0.37 -2.10", "H -0.75 3.01 -1.45", "H -1.85 1.36 -3.09", "H -0.70 -4.39 -1.44", "H -4.11 -0.83 -1.45", "N -1.19 3.35 -2.29", "N -1.51 0.68 -3.78", "N 0.85 2.08 -3.55", "N -3.62 -0.60 -2.30", "H 1.61 -2.90 -3.13", "N 0.84 -2.81 -3.78", "H -1.87 -3.47 -2.17", "N 0.61 -0.35 -5.17", "H 2.49 -4.68 -1.45", "H 3.43 0.23 -2.94", "H -1.86 4.08 -2.10", "N 3.00 3.18 -2.28", "N -1.20 -4.23 -2.30", "H 5.10 0.54 -1.94", "N 3.23 0.74 -3.80"]}, "run_times": ["the ground state of a slab in VASP, in PBEsol and then r²SCAN and then HSE06, with its answer to a field (172 atoms): 1,621 s on 16 vCPUs (Intel Xeon).", "a core hole of a slab in VASP, in PBEsol and then r²SCAN and then HSE06, 3 runs (172 atoms): 812 to 918 s each on 16 vCPUs (AMD EPYC, Intel Xeon)."]}